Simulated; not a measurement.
{"material": "Au₅Sn with Fe on 10 of 20 Au sites and Ga on 2 of 4 Sn sites", "family": "alloyed compounds of solder joints and wire bonds", "design": {"compound": "Au5Sn", "pad_additive": "Fe", "pad_percent": 50, "solder_additive": "Ga", "solder_percent": 40}, "formula": "Au5Fe5SnGa", "started_from": "a measured structure of the plain compound (Osada et al., Transactions of the Japan Institute of Metals, 1974; Crystallography Open Database 1510571)", "space_group_of_that_start": "R32", "method": "r²SCAN, at 0 K, with the cell and atoms relaxed and without spin–orbit coupling", "check_against_measurements": {"summary": "For plain compounds the change of volume passed its check against diffraction, where differences between two missed by 1.6 percentage points (root mean square, 106 crystals), or 2.1 for those of Fe and Co (19). So did an additive's effect on it in alloys without Fe or Co, missing by 0.8 in 10 series. The heat was compared with calorimetry on 52 crystals, and on 11 additions, whose effects it missed by 3.7 kJ for each mole of atoms, against a bar of 2.5, and the energy above rivals is unchecked.", "properties": {"change of volume": {"bar": "missed, with an error in an additive's effect of 1.01 percentage points in alloys with Fe or Co, the only ones that missed, against a bar of 1 and 1.7 for predicting no change", "least_change_taken_as_resolved": "2.2 percentage points"}, "heat of reaction": {"bar": "missed, with an error in a change of 11 kJ for each mole of atoms, against a bar of 8 and 27 for predicting no change", "least_change_taken_as_resolved": "11.1 kJ/mol of atoms"}}}, "warnings": "The compound is in the lowest of the ordered structures that were tried, which isn't always the one that is known, and it may form only when hot or under pressure. Most measured compounds of Cu, Ni, Fe and Co give out more heat than is calculated, so a positive heat needn't mean that one doesn't form. The rivals are the elements and a list of binary compounds, calculated in the same way, with no solid solutions or ternary compounds. Phonons aren't tested.", "volume_change_on_forming_from_the_solid_elements_percent": -1.61, "heat_of_formation_kJ_per_mole_of_atoms": 6.16, "energy_above_its_rivals_kJ_per_mole_of_atoms": 13.32, "rivals_lowest_mixture_by_shares_of_the_atoms": {"Au": 0.333, "Fe": 0.167, "AuSn": 0.167, "Fe3Ga": 0.333}, "largest_move_of_an_atom_on_relaxing_angstrom": 0.79, "largest_strain_of_the_cells_shape_percent": 13.1, "passes_the_test_of_stability": false, "test_of_stability": "On relaxing, no atom moves by over 0.6 Å and the cell's shape strains by at most 12%. The crystal also lies at most 5 kJ for each mole of atoms above its rivals, or, if the compound without additives already lies above its own rivals, at most 5 kJ more than that.", "volume_cubic_angstrom_per_atom": 15.847, "density_g_per_cm3": 12.683, "structure_before_relaxing": {"cell_angstrom": [[7.1748, 0.0, 0.0], [0.6926, 7.1413, 0.0], [3.2411, 2.942, 7.1136]], "symbols": ["Au", "Au", "Au", "Fe", "Au", "Sn", "Au", "Fe", "Fe", "Fe", "Au", "Ga", "Fe", "Au", "Fe", "Fe", "Fe", "Ga", "Fe", "Au", "Au", "Au", "Fe", "Sn"], "fractional_positions": [[0.25395, 0.25395, 0.8307], [0.24605, 0.24605, 0.1693], [0.58157, 0.41842, 0.83685], [0.58685, 0.41315, 0.5], [0.33158, 0.66842, 0.66315], [0.75, 0.75, 0.5], [0.75395, 0.75395, 0.8307], [0.74605, 0.74605, 0.1693], [0.08157, 0.91842, 0.83685], [0.08685, 0.91315, 0.5], [0.83158, 0.16842, 0.66315], [0.25, 0.25, 0.5], [0.50395, 0.00395, 0.3307], [0.49605, 0.99605, 0.6693], [0.83158, 0.16842, 0.33685], [0.83685, 0.16315, 0.0], [0.58158, 0.41842, 0.16315], [0.0, 0.5, 0.0], [0.00395, 0.50395, 0.3307], [0.99605, 0.49605, 0.6693], [0.33158, 0.66842, 0.33685], [0.33685, 0.66315, 0.0], [0.08158, 0.91842, 0.16315], [0.5, -0.0, 0.0]]}, "structure_after_relaxing": {"cell_angstrom": [[7.0477, 0.2861, 0.3899], [0.9657, 6.9138, 0.3698], [3.6801, 3.2991, 8.1984]], "symbols": ["Au", "Au", "Au", "Fe", "Au", "Sn", "Au", "Fe", "Fe", "Fe", "Au", "Ga", "Fe", "Au", "Fe", "Fe", "Fe", "Ga", "Fe", "Au", "Au", "Au", "Fe", "Sn"], "fractional_positions": [[0.26688, 0.24958, 0.86022], [0.27557, 0.21964, 0.1878], [0.57145, 0.46587, 0.85579], [0.58414, 0.43712, 0.45111], [0.32193, 0.69406, 0.6264], [0.76034, 0.71327, 0.50428], [0.86037, 0.70645, 0.83991], [0.79268, 0.73823, 0.16751], [0.03116, 0.98411, 0.86445], [0.0564, 0.92064, 0.48812], [0.81634, 0.15323, 0.64051], [0.26419, 0.23023, 0.46425], [0.55838, -0.01156, 0.30314], [0.45885, 1.01729, 0.65582], [0.80333, 0.16406, 0.34292], [0.80984, 0.20783, 0.02001], [0.60015, 0.43055, 0.18477], [0.01357, 0.44954, 0.05022], [-0.02613, 0.47098, 0.33055], [1.02846, 0.42919, 0.66263], [0.30438, 0.68538, 0.31896], [0.26828, 0.71154, 0.01667], [0.02206, 0.96172, 0.17071], [0.55749, -0.02872, -0.00694]]}, "additives_sites": "One ordered arrangement, the lowest that the learned potential PET-MAD found on relaxing candidates. It also gave the starting volume.", "moments_from_a_parallel_start_bohr_magnetons": [0.03, 0.04, 0.02, 3.04, 0.04, -0.05, 0.05, 2.78, 3.15, 3.07, 0.06, -0.04, 2.99, 0.03, 2.84, 2.89, 3.0, -0.05, 2.9, 0.01, 0.04, 0.05, 3.05, -0.01], "run_times": ["search of arrangements with the learned potential PET-MAD, 2 runs (24 atoms): 399 to 412 s each on 16 vCPUs (AMD EPYC, Intel Xeon).", "r²SCAN relaxation of the cell, 2 runs (24 atoms): 4,898 to 4,997 s each on 16 vCPUs (AMD EPYC).", "r²SCAN relaxation of the cell, 2 runs (24 atoms): 4,766 to 5,115 s each on 60 vCPUs (AMD EPYC)."]}